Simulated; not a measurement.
{"material": "amorphous SiO₂/largely crystalline HfO₂ with an oxide layer of 75% Ta and 25% Lu", "family": "dipole layers between amorphous silica and largely crystalline hafnia", "design": {"dopant": "Lu", "codopant": "Ta", "share": 75}, "added_cations_1e14_per_cm2": {"Lu": 1.81, "Ta": 5.44}, "method": "Learned potentials made this structure. NEP89 quenched the two films, and PET-MAD relaxed them, and then, with every mass set to 25 u, melted the middle of the stack at 5000 K, held it at 3200 K for 4.5 ps, cooled it to 1400 K in 9 ps and then to 100 K, and relaxed it. r²SCAN at 500 eV (PAW, Γ point, dipole correction) then relaxed it for up to 12 steps, towards 0.12 eV/Å. Atoms tagged 0 stayed where the potentials put them, and those tagged 2 moved as one body. The undoped stacks' and crystalline oxides' values were calculated beforehand in the DFT code, with the same PAW files. A threshold shift is the vacuum step of a blank, which is the same stack with a layer of HfO₂, less this stack's.", "check_against_measurements": "This method missed its check: for six elements, differences between mean shifts were 0.32 V off, where 0.25 was allowed and predicting no change gives 0.44. That supports a large change's direction, and not its size. The other quantities are unchecked. No measured shift was compared for Lu.", "limits": "There is no silicon channel, gate metal or fixed charge, and the layer was put at the interface by hand. The potentials have no explicit long-range electrostatics. PET-MAD's energies favour large dipoles more than r²SCAN's do, so it probably exaggerates differences between layers. The slab's free faces can set its gap. The melt's height is fixed by an assumed volume for each oxide, which the added thickness mostly repeats.", "note": "This is one small glass. Its step scatters from glass to glass by 0.6 to 1.2 V, depending on the layer, so only the mean of many is a prediction. A state's shares are as the DFT code divides it among the atoms, and another division would give other shares.", "zero_of_the_shifts": "The blank only adds HfO₂ to HfO₂, which should shift nothing, yet its vacuum step lies 0.26 ± 0.05 V from that of the stack with no layer, for an unknown cause. So the zero of these shifts is unsure by about that much, and those from the blank were mostly more negative than the measured ones.", "threshold_shift_of_all_cells_V": {"mean": 0.035, "standard_error": 0.078, "cells": 127, "mean_from_the_stack_with_no_layer": 0.296}, "r2SCAN": {"vacuum_step_hafnia_less_silica_eV": -0.718, "slab_gap_eV": 3.223, "highest_filled_state_shares": {"O": 0.95, "Si": 0.0, "Hf": 0.05, "Ta": 0.0, "Lu": 0.0}, "lowest_empty_state_shares": {"O": 0.35, "Si": 0.01, "Hf": 0.01, "Ta": 0.61, "Lu": 0.03}, "threshold_shift_V": -1.123, "largest_force_left_eV_per_angstrom": 0.108, "dopants": {"Lu": {"effective_coordination_number": 5.7, "oxygen_bond_angstrom": 2.206, "share_of_its_oxygens_on_Si": 0.4, "share_of_its_oxygens_on_Hf": 0.4}, "Ta": {"effective_coordination_number": 4.67, "oxygen_bond_angstrom": 1.909, "share_of_its_oxygens_on_Si": 0.26, "share_of_its_oxygens_on_Hf": 0.52}}, "Si_O_Si_bridges": 42, "oxygens_on_one_Si": 12, "O_O_bonds": 0}, "structure_from_the_learned_potentials": {"cell_angstrom": [10.5, 10.5, 30.0], "elements": "O Si O Si O O Si Si O Si O Si O O O O Si O O O O Si Si O O O Si O O O O O Si O O O O Si O O O O Si O O Si Si Si O O O Si O O Si O O O O O O Si Si O O O O O Si Si Si Si O Hf O O Hf O O O Hf Hf O O O Hf O Hf O Hf O O Hf O O O O Hf O O O O O Hf Hf O O Hf Hf O O Hf Hf O Hf O O Hf O O O O O O O O Hf O Hf O Hf O O O O O O Hf O O O Hf Hf Hf O Ta Ta Ta Ta O O O Lu O O O O Lu O Ta Ta O O O O O O O O O", "tags": "00111000011111000101011110011001010101110110101111110011011000000000001111222222211212111121222212111111212122222222212111122221112212121111211111111111111111111111111111", "positions_angstrom": [[10.264, 2.8, 5.697], [2.263, 7.018, 7.241], [5.081, 7.953, 16.227], [5.831, 10.073, 12.674], [3.898, 7.545, 11.084], [3.798, 2.827, 8.486], [10.419, 5.594, 7.737], [8.931, 3.667, 6.206], [3.517, 6.931, 6.238], [4.713, 7.552, 12.459], [3.838, 0.749, 10.006], [3.255, 2.295, 9.969], [5.65, 3.444, 13.09], [4.688, 9.008, 13.238], [2.628, 7.058, 8.822], [5.298, 7.05, 8.062], [6.586, 6.3, 8.654], [4.881, 0.388, 15.855], [7.691, 7.498, 8.719], [8.758, 6.838, 10.956], [1.378, 5.684, 7.058], [0.599, 0.47, 12.831], [5.493, 10.361, 17.292], [4.015, 3.036, 11.206], [0.52, 0.166, 11.247], [4.754, 1.205, 6.545], [3.985, 2.627, 6.882], [5.857, 9.742, 11.074], [2.168, 0.463, 13.298], [5.816, 10.239, 8.515], [1.142, 0.468, 6.327], [4.01, 6.574, 13.609], [9.658, 3.0, 8.767], [0.176, 2.035, 12.726], [2.437, 2.69, 6.333], [9.498, 2.404, 10.254], [10.167, 6.987, 8.513], [7.369, 6.2, 11.54], [1.875, 5.969, 11.232], [7.203, 9.906, 13.406], [7.506, 3.908, 5.419], [1.406, 8.372, 10.769], [5.444, 0.373, 9.991], [3.308, 9.922, 7.637], [6.151, 1.717, 10.698], [5.055, 7.336, 6.475], [0.484, 9.525, 10.152], [9.047, 7.579, 9.548], [6.584, 5.662, 10.18], [4.974, 0.977, 12.909], [9.451, 9.081, 9.921], [1.028, 5.271, 12.423], [1.452, 8.335, 6.733], [1.031, 9.946, 8.734], [2.456, 7.215, 10.42], [1.709, 2.461, 10.427], [5.306, 8.948, 6.251], [7.872, 5.372, 12.821], [6.243, 7.191, 12.208], [5.923, 6.235, 5.609], [10.247, 4.506, 8.919], [1.723, 9.815, 7.312], [6.281, 4.722, 6.181], [6.855, 5.044, 7.67], [4.933, 3.802, 6.252], [8.547, 2.899, 7.588], [9.44, 5.187, 6.515], [0.447, 2.175, 8.182], [0.943, 2.064, 6.612], [4.836, 10.209, 7.21], [0.288, 2.716, 11.238], [5.297, 2.373, 11.978], [7.636, 1.349, 15.009], [0.529, 10.451, 17.295], [0.714, 6.35, 24.517], [0.709, 8.792, 24.579], [9.463, 2.404, 24.156], [2.459, 6.399, 22.558], [4.209, 6.349, 24.516], [2.46, 1.152, 22.575], [2.46, 7.645, 24.148], [2.578, 2.59, 17.454], [0.072, 5.973, 13.535], [9.46, 9.124, 22.766], [7.717, 5.225, 20.905], [5.962, 2.404, 24.156], [4.223, 10.43, 20.842], [5.928, 0.854, 20.506], [9.54, 5.556, 18.703], [2.507, 6.05, 20.321], [5.957, 6.403, 22.558], [6.048, 2.802, 20.191], [0.713, 4.986, 23.04], [2.46, 3.87, 22.759], [7.711, 8.792, 24.581], [0.711, 3.548, 24.575], [6.066, 0.988, 18.433], [9.46, 7.648, 24.149], [4.259, 9.797, 18.176], [1.574, 6.027, 18.54], [7.754, 0.048, 20.778], [4.611, 2.912, 17.47], [0.547, 3.286, 17.14], [9.236, 6.506, 20.434], [4.211, 10.238, 23.057], [0.829, 10.309, 20.869], [9.463, 6.4, 22.562], [0.394, 4.103, 19.021], [7.712, 10.24, 23.059], [5.962, 3.874, 22.761], [7.712, 1.106, 24.534], [2.461, 2.402, 24.157], [0.711, 10.238, 23.057], [9.464, 3.87, 22.757], [7.714, 4.986, 23.038], [0.714, 1.105, 24.533], [4.209, 8.79, 24.577], [9.737, 0.874, 20.469], [4.212, 1.104, 24.532], [4.493, 5.523, 16.011], [4.3, 5.314, 20.866], [1.802, 0.946, 18.569], [7.117, 5.532, 15.614], [5.962, 9.128, 22.769], [7.714, 3.549, 24.571], [5.961, 1.156, 22.575], [5.96, 7.646, 24.148], [6.357, 4.974, 18.487], [8.235, 8.927, 18.479], [1.562, 8.851, 17.869], [4.21, 4.986, 23.04], [2.46, 9.125, 22.766], [9.96, 2.716, 20.027], [9.462, 1.151, 22.576], [9.343, 3.836, 14.807], [7.709, 6.352, 24.512], [9.91, 8.017, 19.236], [2.711, 9.739, 19.507], [0.621, 5.345, 20.887], [6.972, 9.728, 16.999], [4.21, 3.547, 24.573], [8.563, 9.817, 14.888], [0.276, 7.129, 17.517], [6.046, 6.229, 20.317], [2.758, 8.88, 15.076], [8.643, 5.981, 14.533], [6.197, 3.093, 18.349], [8.795, 2.415, 15.866], [3.574, 7.124, 15.446], [2.131, 4.553, 13.396], [7.871, 2.874, 17.458], [7.694, 7.287, 17.47], [0.924, 4.596, 15.278], [2.372, 3.694, 19.098], [8.403, 7.796, 14.51], [9.426, 0.185, 18.597], [1.912, 6.529, 16.01], [4.097, 4.286, 14.213], [2.761, 3.402, 15.612], [3.284, 0.088, 14.791], [6.094, 6.476, 17.078], [10.133, 10.037, 13.697], [0.107, 4.255, 11.603], [5.211, 7.075, 18.711], [9.902, 6.03, 16.065], [9.648, 8.935, 16.704], [7.521, 7.738, 20.129], [2.165, 0.788, 16.068], [2.748, 7.938, 20.236], [9.959, 0.945, 15.875]]}, "structure_after_r2SCAN": {"cell_angstrom": [10.5, 10.5, 30.0], "elements": "O Si O Si O O Si Si O Si O Si O O O O Si O O O O Si Si O O O Si O O O O O Si O O O O Si O O O O Si O O Si Si Si O O O Si O O Si O O O O O O Si Si O O O O O Si Si Si Si O Hf O O Hf O O O Hf Hf O O O Hf O Hf O Hf O O Hf O O O O Hf O O O O O Hf Hf O O Hf Hf O O Hf Hf O Hf O O Hf O O O O O O O O Hf O Hf O Hf O O O O O O Hf O O O Hf Hf Hf O Ta Ta Ta Ta O O O Lu O O O O Lu O Ta Ta O O O O O O O O O", "tags": "00111000011111000101011110011001010101110110101111110011011000000000001111222222211212111121222212111111212122222222212111122221112212121111211111111111111111111111111111", "positions_angstrom": [[10.264, 2.8, 5.697], [2.263, 7.018, 7.241], [5.457, 7.963, 16.125], [6.081, 10.116, 12.622], [3.948, 7.687, 11.034], [3.798, 2.827, 8.486], [10.419, 5.594, 7.737], [8.931, 3.667, 6.206], [3.517, 6.931, 6.238], [4.83, 7.641, 12.368], [3.916, 0.739, 10.039], [3.312, 2.276, 9.977], [5.889, 3.511, 12.92], [4.88, 9.093, 13.16], [2.628, 7.058, 8.822], [5.298, 7.05, 8.062], [6.586, 6.3, 8.654], [5.222, 0.354, 15.661], [7.691, 7.498, 8.719], [8.827, 6.817, 10.919], [1.378, 5.684, 7.058], [0.776, 0.426, 12.785], [5.897, 10.313, 17.064], [4.097, 3.022, 11.199], [0.565, 0.185, 11.197], [4.754, 1.205, 6.545], [3.985, 2.627, 6.882], [6.062, 9.797, 11.027], [2.373, 0.401, 13.135], [5.816, 10.239, 8.515], [1.142, 0.468, 6.327], [4.151, 6.658, 13.507], [9.658, 3.0, 8.767], [0.313, 1.99, 12.727], [2.437, 2.69, 6.333], [9.539, 2.399, 10.262], [10.167, 6.987, 8.513], [7.452, 6.186, 11.517], [2.037, 5.936, 11.153], [7.428, 9.884, 13.358], [7.506, 3.908, 5.419], [1.392, 8.344, 10.769], [5.522, 0.394, 9.971], [3.308, 9.922, 7.637], [6.246, 1.769, 10.57], [5.055, 7.336, 6.475], [0.484, 9.512, 10.146], [9.055, 7.592, 9.531], [6.625, 5.644, 10.173], [5.203, 1.023, 12.853], [9.447, 9.094, 9.91], [1.19, 5.24, 12.337], [1.452, 8.335, 6.733], [1.031, 9.946, 8.734], [2.508, 7.256, 10.408], [1.77, 2.426, 10.407], [5.306, 8.948, 6.251], [7.983, 5.384, 12.795], [6.346, 7.235, 12.122], [5.923, 6.235, 5.609], [10.247, 4.506, 8.919], [1.723, 9.815, 7.312], [6.281, 4.722, 6.181], [6.855, 5.044, 7.67], [4.933, 3.802, 6.252], [8.547, 2.899, 7.588], [9.44, 5.187, 6.515], [0.447, 2.175, 8.182], [0.943, 2.064, 6.612], [4.836, 10.209, 7.21], [0.358, 2.67, 11.233], [5.457, 2.415, 11.876], [7.938, 1.415, 14.798], [0.952, 10.429, 17.094], [1.212, 6.247, 24.322], [1.207, 8.688, 24.383], [9.962, 2.301, 23.961], [2.958, 6.296, 22.363], [4.708, 6.246, 24.32], [2.959, 1.048, 22.379], [2.958, 7.542, 23.952], [2.996, 2.579, 17.285], [0.275, 6.027, 13.41], [9.958, 9.021, 22.57], [8.206, 5.141, 20.721], [6.461, 2.3, 23.961], [4.71, 10.336, 20.65], [6.406, 0.763, 20.313], [9.973, 5.557, 18.547], [2.994, 5.983, 20.111], [6.456, 6.3, 22.362], [6.502, 2.707, 20.015], [1.211, 4.883, 22.845], [2.959, 3.766, 22.564], [8.21, 8.689, 24.385], [1.21, 3.445, 24.38], [6.52, 0.897, 18.237], [9.959, 7.544, 23.954], [4.698, 9.743, 17.989], [1.982, 6.005, 18.369], [8.248, -0.059, 20.533], [5.03, 2.835, 17.294], [0.942, 3.266, 16.993], [9.673, 6.477, 20.282], [4.709, 10.135, 22.861], [1.329, 10.234, 20.665], [9.962, 6.296, 22.366], [0.829, 4.094, 18.86], [8.21, 10.136, 22.864], [6.461, 3.771, 22.566], [8.21, 1.003, 24.338], [2.96, 2.298, 23.961], [1.209, 10.135, 22.862], [9.963, 3.766, 22.562], [8.213, 4.883, 22.843], [1.213, 1.001, 24.338], [4.707, 8.687, 24.382], [10.244, 0.826, 20.282], [4.71, 1.001, 24.337], [4.83, 5.566, 15.822], [4.77, 5.204, 20.707], [2.244, 0.908, 18.364], [7.482, 5.428, 15.587], [6.46, 9.025, 22.574], [8.213, 3.446, 24.376], [6.46, 1.052, 22.379], [6.458, 7.543, 23.952], [6.807, 4.903, 18.33], [8.644, 8.951, 18.381], [1.961, 8.825, 17.708], [4.709, 4.882, 22.844], [2.958, 9.021, 22.57], [10.473, 2.67, 19.887], [9.96, 1.047, 22.38], [9.698, 3.873, 14.666], [8.208, 6.248, 24.316], [10.288, 8.03, 19.102], [3.147, 9.69, 19.34], [1.099, 5.293, 20.701], [7.415, 9.749, 16.705], [4.709, 3.444, 24.377], [8.781, 9.77, 14.869], [0.655, 7.127, 17.384], [6.502, 6.118, 20.149], [3.073, 8.937, 14.996], [8.931, 5.97, 14.446], [6.615, 3.028, 18.181], [9.141, 2.404, 15.668], [3.883, 7.19, 15.378], [2.31, 4.524, 13.281], [8.288, 2.815, 17.302], [7.967, 7.344, 17.38], [1.23, 4.608, 15.203], [2.818, 3.698, 18.916], [8.609, 7.774, 14.458], [9.891, 0.175, 18.423], [2.227, 6.54, 15.877], [4.33, 4.364, 14.039], [3.124, 3.446, 15.476], [3.615, 0.12, 14.571], [6.436, 6.442, 16.948], [10.374, 9.949, 13.656], [0.226, 4.222, 11.57], [5.5, 6.902, 18.592], [10.218, 6.065, 15.947], [10.026, 8.9, 16.594], [7.925, 7.662, 19.981], [2.51, 0.859, 15.846], [3.182, 7.882, 20.04], [10.244, 0.903, 15.757]]}, "run_times": ["melt and quench of 2 cells with the learned potential PET-MAD, 64 runs (170 atoms): 3,289 to 6,056 s each on 4 vCPUs (AMD EPYC, Intel Xeon).", "r²SCAN relaxation, 127 runs (170 atoms): 133 to 1,243 s each on 16 vCPUs (AMD EPYC, Intel Xeon).", "HSE06 single point, 4 runs (170 atoms): 658 to 1,104 s each on 16 vCPUs (AMD EPYC, Intel Xeon)."]}